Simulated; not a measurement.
{"formula": "Pr2SnS5", "space_group": "Pbam", "property": "lattice thermal conductivity", "of": {"temperature_K": 300}, "method": {"name": "the phonons' Boltzmann equation with three-phonon, four-phonon and isotope scattering, and wave-like tunnelling between branches, on forces from r²SCAN", "program": "Our DFT code, phono3py 4.13 and FourPhonon 1.3, with our own scripts for the force constants", "known_error": "In our test of r²SCAN near 300 K on 44 crystals that are bonded in three dimensions, it lay typically 13% above single crystals' measured values and 50% above polycrystals', and one in ten was off by a factor of 2."}, "notes": ["The conductivity is a mean over directions, for the perfect lattice as it is at 0 K, whether or not that survives to this temperature.", "The force constants were fitted to the forces in 86 randomly displaced supercells, without the long-range forces of Born charges, for which the crystal's gap in r²SCAN is too narrow.", "The strongest bonds set the cubic forces' share, which says little of a loosely held atom.", "The carriers' medians are weighted by the heat that each mode carries, and that of the free path needn't be the product of the other two. These medians follow whichever modes still carry the heat, so more scattering can raise them.", "The carriers' speed along a direction is only its part that way, and the figures that name no direction are of the mean.", "Branches are counted from the lowest at each wavevector.", "The phonons' mesh has 455 wavevectors, and a listed mode's share of the heat is that of all its equivalent wavevectors together. The modes nearest Γ also stand for the longer waves that the mesh misses, so their shares, and those of the lowest frequencies, depend on the mesh. The four-phonon rates are sampled at random, so the lifetime and share of a mode that is scattered mostly that way can be far off.", "Tunnelling between branches is in the conductivity, and is left out of the shares of the heat and of the medians.", "The 4f levels of Pr, which scatter phonons and hold heat in a real crystal, are left out.", "Wavevectors q are in the reciprocal axes of the conventional cell.", "Our tests of these vibrations against measurement had no crystal with a partly filled 4f shell in the core.", "The values leave out spin–orbit coupling.", "The remaining notes are on the crystal's structure and ground state.", "Pr is calculated as trivalent, with its 4f electrons held in the core, so their moment and levels are left out. Its PAW file is pslibrary's, regenerated with an added f projector that was set by agreement with VASP.", "The ground state's values with spin–orbit coupling are our DFT code's without it, plus the changes that VASP finds in r²SCAN, since our DFT code can't add it with our PAW files that hold 4f electrons in the core."], "caution": "The crystal's structure or ground state is in some doubt; see the notes after the results.", "values": {"conductivity_W_per_m_K": 2.2, "conductivity_by_axis_W_per_m_K": {"a": 1.4, "b": 1.9, "c": 3.2}, "isotopically_pure_conductivity_W_per_m_K": 2.2, "conductivity_in_100_nm_grains_W_per_m_K": 1.8, "conductivity_by_axis_within_one_100_nm_grain_W_per_m_K": {"a": 1.2, "b": 1.6, "c": 2.7}, "frequency_below_which_heat_is_carried_in_100_nm_grains_cm-1": {"50%": 70, "90%": 162}, "percent_of_heat_by_the_lowest_three_branches_in_100_nm_grains": 36, "lattice_thermal_diffusivity_mm2_per_s": 1.3, "isochoric_heat_capacity_MJ_per_m3_K": 1.71, "heat_carriers": {"median_free_path_nm": 10, "median_speed_km_per_s": 2.2, "median_lifetime_ps": 4.5, "percent_of_heat_capacity_that_carries_half_the_heat": 2.2}, "heat_carriers_along_the_best_direction": {"median_speed_km_per_s": 2.1, "median_lifetime_ps": 4.4, "percent_of_heat_capacity_that_carries_half_the_heat": 1.3}, "heat_carriers_along_the_worst_direction": {"median_speed_km_per_s": 1.7, "median_lifetime_ps": 5.2, "percent_of_heat_capacity_that_carries_half_the_heat": 0.7}, "frequency_below_which_heat_is_carried_cm-1": {"50%": 61, "90%": 144}, "percent_of_heat_by_frequency_cm-1": {"0 to 25": 14, "25 to 50": 26, "50 to 75": 21, "75 to 100": 12, "100 to 125": 12, "125 to 150": 6, "150 to 175": 2, "175 to 200": 1, "200 to 225": 1, "225 to 250": 2, "over 250": 3}, "percent_of_heat_by_branch": {"1": 11, "2": 18, "3": 13, "4": 11, "5": 6, "6": 4, "7 to 48": 38}, "modes_that_carry_the_most_heat": [{"branch": 4, "at": "q = (1/7, 0, 1/13)", "equivalent_wavevectors": 4, "frequency_cm-1": 47, "speed_km_per_s": 5.1, "lifetime_ps": 15, "percent_of_heat": 3.2}, {"branch": 2, "at": "q = (0, 1/5, 0)", "equivalent_wavevectors": 2, "frequency_cm-1": 20, "speed_km_per_s": 3.3, "lifetime_ps": 54, "percent_of_heat": 2.7}, {"branch": 2, "at": "q = (0, 0, 1/13)", "equivalent_wavevectors": 2, "frequency_cm-1": 21, "speed_km_per_s": 3.2, "lifetime_ps": 42, "percent_of_heat": 2.2}, {"branch": 4, "at": "q = (0, 1/5, 1/13)", "equivalent_wavevectors": 4, "frequency_cm-1": 50, "speed_km_per_s": 4.8, "lifetime_ps": 11, "percent_of_heat": 2.1}, {"branch": 2, "at": "q = (1/7, 1/5, 0)", "equivalent_wavevectors": 4, "frequency_cm-1": 27, "speed_km_per_s": 3.1, "lifetime_ps": 21, "percent_of_heat": 1.6}, {"branch": 2, "at": "q = (1/7, 0, 1/13)", "equivalent_wavevectors": 4, "frequency_cm-1": 23, "speed_km_per_s": 2.8, "lifetime_ps": 23, "percent_of_heat": 1.6}, {"branch": 3, "at": "q = (0, 0, 1/13)", "equivalent_wavevectors": 2, "frequency_cm-1": 35, "speed_km_per_s": 4.9, "lifetime_ps": 12, "percent_of_heat": 1.4}, {"branch": 4, "at": "q = (1/7, 1/5, 1/13)", "equivalent_wavevectors": 8, "frequency_cm-1": 53, "speed_km_per_s": 3.7, "lifetime_ps": 6.9, "percent_of_heat": 1.4}], "heat_capacity_weighted_anharmonic_linewidth_percent_of_frequency": 2.6, "cubic_forces_at_classical_thermal_displacements_percent_of_harmonic": 17, "four_phonon_percent_of_heat_carrying_phonons_scattering": 15, "tunnelling_percent_of_conductivity": 10}, "structure": {"cell": {"a": 7.935, "b": 11.381, "c": 3.97}, "sites": [["Pr", "4g", 0.0603, 0.3293, 0], ["Sn", "2b", 0, 0, 0.5], ["S", "2d", 0, 0.5, 0.5], ["S", "4g", 0.1811, 0.0776, 0], ["S", "4h", 0.1532, 0.8017, 0.5]], "relaxed_in": "r²SCAN", "starting_structure": "a measured one from the Crystallography Open Database"}, "ground_state": {"method": "r²SCAN", "program": "our DFT code", "energy_above_hull_meV_per_atom": 0, "magnetic_order_without_4f_moments": "none"}, "notes_on_the_results": {"notes": ["The conductivity would be 19% higher without four-phonon scattering, and 1% lower in the relaxation-time approximation.", "Our own correction for the longest sound waves, which phono3py's mesh samples poorly, gives 9% of the conductivity.", "The grains' walls are taken to scatter every phonon. The conductivity in grains includes 0.22 W/(m K) of tunnelling, which was calculated again with the walls' scattering added to the modes' widths. The values by axis within one grain include tunnelling.", "Tunnelling isn't calculated again for the mean values without four-phonon scattering and with one isotope of each element, but is held at 0.22 W/(m K).", "By the fitted force constants, the lowest optical mode at Γ is 37 cm⁻¹, moving the atoms mostly along a, with 83% of its kinetic energy on Pr and 17% on S; and the lowest mode of the waves that double the cell, at q = (0, 1/2, 0), is 18 cm⁻¹, moving the atoms mostly along a, with 66% of its kinetic energy on Pr, 22% on S and 12% on Sn. Under 40 cm⁻¹ the fit can be off by tens of cm⁻¹, and can hide a weak instability. A mode can be low because its atoms are heavy, so these shares needn't show which atom is held most loosely.", "A separate calculation of its harmonic spectrum, by frozen waves, found no imaginary mode at its own wavevectors.", "The remaining notes are on the crystal's structure and ground state.", "The ground state's band edges weren't searched for again with spin–orbit coupling, so its gap with that may be too wide.", "In r²SCAN, a gap as narrow as this crystal's is often half the real one, or less."]}, "run_times": {"this_property": ["Drawing of randomly displaced supercells: 2 s on 4 vCPUs (AMD EPYC).", "Our DFT code, r²SCAN single point, 90 runs: from 16 s (48 atoms, 18 k-points) to 95 s (80 atoms, 30 k-points) on 16 vCPUs, summing to 58 min.", "phono3py and FourPhonon, phonon Boltzmann transport with three-phonon scattering and randomly sampled four-phonon processes, after a fit of force constants to given forces (16 atoms, 455 three-phonon q-points): 2.3 min on 16 vCPUs (Intel Xeon).", "Together these used 16 vCPU-hours."]}}